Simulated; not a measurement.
{"material": "amorphous Al₄₅La₃₂Hf₂₃ oxide", "nominal_atomic_percent": {"Al": 17.21, "Hf": 8.8, "La": 12.24, "O": 61.76}, "how_its_cells_were_made": "The learned potential PET-MAD-S 1.6 cooled 6 melts of about 102 atoms (starting temperature 4100 to 4500 K) at 90 to 98 K/ps, with its pressure corrected to DFT's, to 45% of their starting temperature, and then to 300 K in a few ps. VASP, in r²SCAN+rVV10 without spin, then relaxed each glass's atoms and volume at 0 K. Springs kept the hot anions from pairing. So fast a quench leaves more disorder than a real glass has, and the composition may really crystallise or unmix.", "cell": "Number 5 of 6. One cell's values scatter about the glass's.", "atoms_in_the_cell": {"Al": 18, "Hf": 9, "La": 12, "O": 63}, "structure": {"method": "A learned potential's quench, last relaxed in r²SCAN+rVV10 by our DFT code.", "cubic_cell_side_angstrom": 11.14, "positions_angstrom": {"Al": [[6.88, 7.02, 2.63], [4.0, 1.17, 9.26], [10.06, 7.09, 1.95], [5.98, 6.29, 7.38], [1.19, 4.64, 2.72], [0.36, 8.83, 4.35], [5.62, 4.04, 1.21], [9.03, 1.49, 8.21], [9.42, 10.15, 6.19], [2.12, 3.89, 8.74], [0.04, 2.29, 10.0], [7.79, 7.92, 5.5], [11.06, 3.77, 7.14], [8.84, 6.56, 10.46], [10.36, 7.32, 7.37], [0.23, 1.99, 1.3], [6.44, 8.67, 0.41], [7.53, 7.98, 8.69]], "Hf": [[5.38, 1.84, 3.54], [4.42, 6.3, 9.72], [3.71, 6.81, 2.01], [3.11, 1.64, 1.22], [3.69, 9.46, 10.78], [6.67, 0.89, 0.11], [8.9, 2.45, 5.32], [10.33, 5.71, 4.67], [0.97, 9.74, 1.31]], "La": [[0.73, 1.01, 4.23], [3.47, 2.11, 6.35], [3.59, 9.8, 4.44], [1.17, 6.92, 10.28], [9.61, 9.92, 9.97], [1.9, 9.57, 7.66], [6.31, 4.66, 4.7], [6.06, 10.59, 6.99], [7.05, 3.77, 9.19], [2.39, 6.25, 6.09], [8.72, 3.97, 1.67], [8.59, 10.6, 2.74]], "O": [[8.9, 0.64, 6.66], [9.16, 7.11, 8.74], [7.7, 9.7, 8.54], [6.65, 3.56, 2.7], [3.38, 0.98, 3.1], [0.05, 0.36, 1.81], [7.8, 8.03, 10.62], [0.88, 7.28, 8.04], [2.38, 5.43, 1.73], [10.23, 8.93, 1.61], [2.69, 5.22, 9.69], [5.18, 4.8, 10.78], [9.22, 3.12, 7.52], [7.92, 9.65, 5.32], [10.31, 6.76, 0.2], [9.39, 7.28, 5.82], [10.68, 5.24, 2.44], [6.46, 0.73, 2.15], [0.36, 3.65, 8.95], [4.43, 3.32, 4.69], [3.66, 7.35, 3.83], [2.12, 0.2, 5.91], [5.12, 1.36, 7.93], [5.66, 10.1, 10.9], [4.29, 6.07, 7.6], [1.17, 5.15, 4.41], [6.76, 8.69, 2.11], [10.78, 5.48, 6.65], [1.43, 8.32, 5.61], [10.3, 9.25, 7.42], [4.35, 3.03, 1.86], [6.98, 2.29, 4.97], [1.46, 9.69, 3.28], [4.1, 9.32, 6.59], [1.18, 2.86, 2.47], [10.44, 10.19, 4.74], [6.35, 6.64, 9.08], [8.32, 10.93, 0.47], [10.46, 0.96, 9.11], [4.91, 7.67, 0.26], [2.76, 10.76, 0.88], [11.03, 2.66, 5.73], [6.91, 7.0, 4.36], [1.43, 1.96, 11.11], [5.58, 5.85, 2.17], [1.91, 4.08, 7.01], [6.85, 7.76, 6.96], [2.46, 8.18, 1.02], [4.57, 1.39, 10.9], [3.22, 7.99, 9.47], [5.08, 0.43, 5.02], [8.34, 4.94, 10.61], [2.85, 2.35, 8.77], [8.41, 6.43, 2.07], [0.76, 9.39, 10.4], [9.47, 1.56, 3.64], [8.87, 4.36, 4.52], [10.68, 7.46, 3.61], [3.38, 10.68, 9.21], [7.67, 1.44, 9.33], [6.69, 4.79, 6.99], [10.15, 2.65, 0.29], [6.83, 2.89, 0.31]]}}, "density": {"method": "The volume that VASP's r²SCAN+rVV10 gave after the learned potential's quench.", "known_error": "It was 4% from the measured density (root mean square) in 45 oxide glasses and dense films.", "g_per_cm3": 5.73}, "thermal_conductivity": {"method": "Calculated by the harmonic theory of Allen and Feldman, in r²SCAN+rVV10 without spin, by our plane-wave PAW DFT code. That relaxed the cell's atoms again at its volume, to 0.003 eV/Å, and found its force constants by perturbation theory, at 500 eV and Γ. They were interpolated to 4×4×4 wavevectors, with the long-ranged forces of the Born charges. A mode's diffusivity sums its couplings to the others by the heat flux, and we gave that sum's delta function a Gaussian's standard deviation of 1.1 meV, which is four spacings of the lower half of the modes. The modes have Bose–Einstein statistics, and the structure is frozen at every temperature. Anharmonicity, the long free paths of sound waves, any electrons' heat and a film's interfaces are left out.", "known_error": "It usually reads low, and it failed its check on films. For about 55 bulk oxide glasses at room temperature, it gave a median 0.8 of the measured value, and 0.65 to 1.1 for eight in ten. About a quarter of those were measured as diffusivities, which we multiplied by our own heat capacities. For 19 oxide and nitride films the median was 0.8 too, but that range was 0.5 to 1.6, and it predicted the changes between one laboratory's films no better than assuming none. In–Zn and In–Ga–Zn oxides read 0.45 to 0.75, and no oxide of Hf or Zr could be checked. Other temperatures are nearly unchecked, and the cold values can be much lower still, as Si₃N₄'s was at 100 K.", "at_300_k_w_per_m_k": 0.779, "along_x_y_and_z_at_300_k_w_per_m_k": [0.727, 0.735, 0.875], "by_temperature_w_per_m_k": {"100 K": 0.371, "150 K": 0.526, "200 K": 0.64, "250 K": 0.721, "300 K": 0.779, "400 K": 0.852, "500 K": 0.893, "600 K": 0.918}}, "dielectric_response": {"method": "Perturbation theory in r²SCAN+rVV10 by our DFT code, on a shifted 2×2×2 mesh, with the ions' part from the harmonic modes at Γ. One soft mode can dominate that part in a cell.", "known_error": "These weren't themselves checked against measurements. In 356 oxide cells both constants were a median 2% above those of a method in VASP, whose static constant erred by about 25% against measured oxides. That one was 1.6 to 1.8 times too high for five of nine films with much La or Zr, and only 0.4 to 0.6 of the four highest measured constants, those of Nb₂O₅, SrTa₂O₆, LaLuO₃ and a bismuth borate.", "electronic_dielectric_constant": 3.58, "static_dielectric_constant": 15.1, "mean_born_charges_e": {"Al": 2.75, "Hf": 4.57, "La": 4.04, "O": -2.21}}, "run_times": ["r²SCAN+rVV10 relaxation, perturbation theory with a field and Allen–Feldman sums in our DFT code (102 atoms): 601 s on 16 vCPUs (AMD EPYC)."]}